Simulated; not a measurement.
{"fragment": "H", "formula": "H", "covered_by": "Cl*, 6 in the cell, or 5.9 a nm²", "face": "RhAl(110)", "about": "Part of a network of reactions for the thermal atomic layer deposition of RhAl on itself. The slab was cut from the crystal at rev-vdW-DF2's lattice (a = 2.990 Å), and is 6.4 Å thick, with its lowest 50% of atoms held and Al and Rh outermost. In rev-vdW-DF2 it had the lowest surface energy of 8 endings of 5 low-index faces that aren't polar, each in its smallest cell, at chemical potentials midway between those of the film's equilibria with its two neighbouring solids. In rev-vdW-DF2's tests of this slab with Cl, CO and an adatom, a finer k-mesh than the energies' moved an energy of adsorption by up to 0.04 eV (2.3%), a wider cell (where the site was the same) by 0.009 eV (0.5%), and more held layers by 0.06 eV (3.7%), where the percentages are of those energies' mean size.", "method": "Plane-wave PAW DFT in our DFT code. rev-vdW-DF2 made the structures and vibrations, from starts that learned potentials proposed, and r²SCAN+rVV10, optB88-vdW and RPBE are single points on those structures. optB88-vdW is close kin to rev-vdW-DF2, so their agreement shows little. RPBE has no dispersion, so it binds large fragments too weakly, to the slab and to each other. A star marks what is adsorbed. Energies are electronic, with no zero-point energy unless they say so. PET-MAD ran with D3 dispersion. The slab is Al32Rh32, with its lowest 32 atoms held, in a cell of 1.01 nm² by 22.5 Å, with a dipole correction. Its k-mesh is 2×2 shifted for structures and 3×3 for energies, which are extrapolated from a Gaussian smearing of 0.2 eV. Each energy had a search for lower electronic states. rev-vdW-DF2's also tested for a magnet, and the other methods have spin only where it found one. In a bond or a structure the slab's atoms are marked (s) and the layer's (l), and z is from the slab's highest atom under the layer alone. Atoms count as bonded within 1.22 times the sum of their covalent radii plus 0.1 Å, and hollows of different stacking aren't told apart. Wavenumbers are with the slab held still, so by the reduced mass the stretch of a bond to one of its atoms is too low, by up to about half where that atom is much the lighter. The layer is held still too, so the stretch of a heavy atom's bond to one of its light atoms can be several times too low. The layer's copies are spectators, and whatever the equation names is added to them. Every structure has that same count, which stay whole on the slab but are arranged anew, and its energy is taken against the layer alone, as its own search arranged it, which needn't be the lowest way. What is added can squeeze the spectators into the rest of a small cell, which can cost more than on a wide face at this coverage. Only a metal atom that is added, bare or in a complex, may bond to spectators, and not if one of its ligands is their like. Any other bond to one counts as another species, and so as another step. Whether such a layer would form, or last at a process's temperature, isn't tested here.", "the_layer_alone_in_rev-vdW-DF2": {"copies_by_their_bonds": {"Cl to 1 Al and 1 Rh": 4, "Cl to 1 Al and 2 Rh": 2}}, "known_errors": ["Against 9 binding energies of H, O and small molecules on Ru, Rh and Ir, derived from measurements, the mean absolute error was 0.33 eV (29% of the mean size) in rev-vdW-DF2, 0.49 (43%) in r²SCAN+rVV10, 0.33 (29%) in optB88-vdW and 0.29 (25%) in RPBE. In rev-vdW-DF2, all of them were too strong. RPBE's error is mostly that of NH₃ and two alkanes, which it binds too weakly or not at all. In rev-vdW-DF2, 7 differences between them of over 0.2 eV (0.61 on average) were 25% off, and 100% had the right sign. So rev-vdW-DF2 missed our pass mark (0.2 eV and 25%, with differences under 50% off and 85% right in sign). Trends between faces are barely tested. No measured case had a halogen, a precursor or a large ligand, or was on Mo or a compound.", "That check is of clean faces. Among spectators only two values were checked, water's binding among O on Ru and CO's barrier to burning among O on Rh (with 0.44 of a layer, against the measured 0.5), and the mean absolute error was 0.18 eV (20% of the mean size) in rev-vdW-DF2, 0.33 (37%) in r²SCAN+rVV10, 0.18 (21%) in optB88-vdW and 0.27 (30%) in RPBE. These are too few for a pass.", "A lower arrangement may exist. A fragment that is no step's reactant has seldom had such a start.", "Of 161 random states and tops on covered faces, a search twice as long from another seed found one lower by over 0.1 eV for 29 (18%), by 1.12 eV at most, and only a higher one for 25. It found one for 1 of the 2 that had none.", "In 14 random cases with no spin in the narrower cells, VASP's r²SCAN+rVV10 gave the saddles' heights over their two ends within 0.008 eV of this program's on average (1.0% of their mean size), and 0.04 eV at worst."], "search": "The learned potential PET-MAD relaxed 72 starts, and then 32 changes to the lowest. Some were set aside, as it bonded to a spectator (2 starts). Another learned potential relaxed the lowest again. DFT relaxed 5 of the proposed structures.", "reaction": "0.5 H2(g) → H*", "its_energy_eV": {"covered": {"rev-vdW-DF2": -0.3, "r²SCAN+rVV10": -0.47, "optB88-vdW": -0.25, "RPBE": -0.17, "range": "0.30 eV, 101% of their mean size (0.22 eV without RPBE)", "signs": "agree"}, "clean": {"rev-vdW-DF2": -0.49, "r²SCAN+rVV10": -0.6, "optB88-vdW": -0.43, "RPBE": -0.37}}, "rise_from_the_clean_face_eV": {"rev-vdW-DF2": 0.19, "r²SCAN+rVV10": 0.14, "optB88-vdW": 0.18, "RPBE": 0.19, "range": "0.05 eV, 29% of their mean size (0.05 eV without RPBE)", "signs": "agree"}, "in_rev-vdW-DF2": {"bonded": "H to 1 Al and 2 Rh", "bonded_on_the_clean_face": "H to 1 Al and 2 Rh", "bonds_to_the_slab_Å": {"H1–Rh(s)": [1.83, 1.83], "H1–Al(s)": [1.86]}, "bader_charge_e": -0.37, "work_function_eV": {"the_layer_alone": 5.65, "with_it": 5.67}, "wavenumbers_cm-1": "843 917 1112", "to_the_nearest_spectators_Å": ["H1–Cl(l) 3.14", "H1–Cl(l) 3.14", "H1–Cl(l) 3.54"], "structure_Å": "H1 0.00 0.00 0.70; Al(s) -1.31 0.93 -0.24; Rh(s) 1.32 0.90 -0.21; Rh(s) -0.41 -1.54 -0.21; Cl(l) 0.15 -2.89 1.92; Cl(l) 2.78 0.82 1.92; Cl(l) -3.32 -0.35 1.88"}, "run_times": ["a search for a fragment's layers with the learned potential PET-MAD (80 atoms): 2,173 s on 16 vCPUs (AMD EPYC).", "anneals by molecular dynamics, and relaxations with a learned potential, and not DFT (70 atoms): 98 s on one shared H100.", "relaxations with a learned potential, and not DFT, 2 runs (70 to 71 atoms): 1 s each on one shared H100.", "rev-vdW-DF2 relaxation of a slab in our DFT code, 10 runs (70 to 71 atoms): 38 to 121 s each on 16 vCPUs (AMD EPYC, Intel Xeon).", "rev-vdW-DF2 single point on a slab in our DFT code, with a search for lower electronic states, 3 runs (70 to 71 atoms): 21 to 326 s each on 16 vCPUs (AMD EPYC, Intel Xeon).", "a search for a fragment's poses with the learned potential PET-MAD (65 atoms): 48 s on 16 vCPUs (Intel Xeon).", "a search for a fragment's poses among spectators with the learned potential PET-MAD (71 atoms): 117 s on 16 vCPUs (AMD EPYC).", "r²SCAN+rVV10 single point on a slab in our DFT code, with a search for lower electronic states, 2 runs (70 to 71 atoms): 73 to 107 s each on 16 vCPUs (AMD EPYC).", "optB88-vdW single point on a slab in our DFT code, with a search for lower electronic states, 2 runs (70 to 71 atoms): 36 to 41 s each on 16 vCPUs (AMD EPYC).", "RPBE single point on a slab in our DFT code, with a search for lower electronic states, 2 runs (70 to 71 atoms): 28 to 43 s each on 16 vCPUs (AMD EPYC, Intel Xeon).", "rev-vdW-DF2 force constants of an adsorbate by finite differences in our DFT code (71 atoms): 51 s on 16 vCPUs (AMD EPYC)."]}